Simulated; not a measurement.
{"series": "A molecule breaks one of a surface atom's bonds (the etchant: HF; the proton's relay: NH₃; the surface: amorphous Si₂N₂O with 1.7 NH₂, 3.4 OH and 3.4 NH per nm²; the site: 2; the atom's end groups: F; the atom's bonds to the solid: 3; the kind of bond: one to the solid)", "what_changes": "the bond", "about": "These values are gathered from the members' own records, and the series may have further members that aren't given here. A pair of members is compared in the methods that have both. The methods disagree on it if two put it in opposite orders, each by more than any stated margin, and it's otherwise too close to tell if one is within that margin. Signs are counted likewise. A percentage is null where the mean size is within the margin. Agreement between methods doesn't show that they're right.", "quantities": [{"quantity": "the adsorption energy, in eV", "methods_and_checks": ["Plane-wave PAW DFT on slabs in VASP 6.6.1, with no zero-point terms. A learned potential proposed the structures, r²SCAN+rVV10 converged them, and any other method is a single point on those. Where 17 saddles from the same search were set against experiments, mostly for small molecules on silicon and metals, r²SCAN+rVV10's energy from the gas was off by 0.38 eV on average (70% of their mean size), and too low in 16. Against seven measured activation energies of eliminations from silanes, halodisilanes and germanes in the gas, r²SCAN+rVV10 with zero-point terms was off by 0.18 eV on average (8%), and missed our mark on the changes between like reactions (0.28 eV off, or about 100% of their mean size). On those molecules ωB97M-V (7%) and CCSD(T) (5%) met our marks. The highest step of one atom's removal didn't predict the measured activation energies of eight whole etches of Si and SiO₂, and missed our mark. Three of those, all by halogens or their atoms, had a stage for which no path to a stable product was found, and the other five were off by 0.8 eV on average (about 80%). These checks, and any counts of repeated searches, are from calculations in our DFT code, another code. The quickest 26 of 28 steps that were searched afresh in both codes had the same sort of outcome, though in one a search found only a part of the path. Their r²SCAN+rVV10 barriers and other energies differed by a mean 0.018 eV (under 2%), and by at most 0.05 eV but for two reaction energies (0.13 and 0.28 eV), whose searches probably found different products. The other 2 weren't compared. RPBE has no dispersion term, so can put a state that dispersion binds, as it does a large adsorbed molecule, far too high. The methods' agreement is therefore also counted without it."], "members": [{"member": "to *N (a back bond)", "note": "Its own record lists a doubt. In its adsorbed complex a proton is shared or has passed to a base. Its path passes a lower adduct in which the bond stays as a dative one (intermediate 3, 0.31 eV below the product in r²SCAN+rVV10 with the relay still bound, and perhaps far less without it), and like steps that are written as additions stop at that adduct.", "r²SCAN+rVV10": -1.73, "HSE06-D3(BJ)": -1.62, "rev-vdW-DF2": -1.66, "RPBE": -0.88}, {"member": "to *O (a back bond)", "note": "Its own record lists a doubt. Its path starts with one bond already parted, for which no saddle was located. In its adsorbed complex a proton is shared or has passed to a base.", "r²SCAN+rVV10": -1.73, "HSE06-D3(BJ)": -1.62, "rev-vdW-DF2": -1.66, "RPBE": -0.89}], "agreement": {"margin": 0.03, "all methods but RPBE": {"on_each_member's_sign": {"agree": 2, "disagree": 0}, "on_each_pair's_order": {"agree": 0, "disagree": 0, "too_close_to_tell": 1}}, "all methods": {"on_each_member's_sign": {"agree": 2, "disagree": 0}, "on_each_pair's_order": {"agree": 0, "disagree": 0, "too_close_to_tell": 1}}, "HSE06-D3(BJ) against r²SCAN+rVV10": {"on_each_member's_sign": {"agree": 2, "disagree": 0}, "on_each_pair's_order": {"agree": 0, "disagree": 0, "too_close_to_tell": 1}, "mean_difference": 0.11, "mean_absolute_difference_as_percent_of_the_mean_size": 6.4, "mean_absolute_difference_in_changes_between_members_as_percent_of_their_mean_size": null}, "rev-vdW-DF2 against r²SCAN+rVV10": {"on_each_member's_sign": {"agree": 2, "disagree": 0}, "on_each_pair's_order": {"agree": 0, "disagree": 0, "too_close_to_tell": 1}, "mean_difference": 0.07, "mean_absolute_difference_as_percent_of_the_mean_size": 4.0, "mean_absolute_difference_in_changes_between_members_as_percent_of_their_mean_size": null}, "RPBE against r²SCAN+rVV10": {"on_each_member's_sign": {"agree": 2, "disagree": 0}, "on_each_pair's_order": {"agree": 0, "disagree": 0, "too_close_to_tell": 1}, "mean_difference": 0.845, "mean_absolute_difference_as_percent_of_the_mean_size": 48.8, "mean_absolute_difference_in_changes_between_members_as_percent_of_their_mean_size": null}}}]}